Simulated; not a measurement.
{"material": "amorphous Mg₀.₈Nd₀.₂O₁.₁ on GaN", "family": "amorphous insulators on GaN and silicon carbide", "design": {"channel": "GaN", "host": "Mg", "guest": "Nd", "share": 0.2, "nitrogen": 0}, "what": "one cell of amorphous Mg₀.₈Nd₀.₂O₁.₁", "formula": "Mg48Nd12O66", "method": "Quenched from the melt with the learned potential PET-MAD, which also gave the vibrations, and relaxed with its cell in r²SCAN (our DFT code). The gap with vibrations is from one snapshot, so its difference from the gap at rest is noisy. A gap is at Γ. It passes over one filled level for every 20 anions, and up to as many empty ones that are spread over fewer than ten atoms. The optical permittivity is from r²SCAN in VASP.", "check_against_measurements": {"summary": "Barriers for holes were compared with 18 photoemission values from three groups, mostly of simple oxides on GaN. A change of insulator within one group's values was 0.63 eV off, against 1.03 eV for predicting no change, but among the metal oxides alone it was hardly better than predicting no change. Barriers for electrons failed the same check (1.6 eV off, no better than no change), and oxynitrides, the interface's own dipole and the other properties are unchecked.", "properties": {"barrier for holes": {"bar": "missed, with an error in a change of 0.63 eV, where 0.5 was allowed and predicting no change gives 1.03", "least_change_taken_as_resolved": "0.65 eV"}}, "failed": {"barrier for electrons": "an error in a change of 1.63 eV, against a bar of 0.50 and 1.60 for predicting no change"}}, "known_limit": "Against 12 measured cases on GaN and SiC, ten of this method's conduction edges were within about 0.8 eV, as often high as low. MgO's was about 3 eV too low, and that of an oxide of Al and Ti 1.5 eV too high. So a change in the barrier for electrons between insulators was no better than predicting none. Where our DFT code holds a lanthanide's 4f shell in the core, it uses pslibrary's PAW files with an added f projector. That projector was set by agreement with VASP, so a repeat in VASP isn't wholly independent.", "caveats": ["The learned potential treated Nd as La. DFT has Nd with its 4f shell in the core, so the edges leave out any 4f levels.", "By our own rule, a cell is partly crystallised if its cations' strongest Bragg peak is over half a perfect crystal's. Glassy ones have 0.15 to 0.4 of it, and some lie between.", "The hybrid's gaps of these glasses can miss those of real films by about 2 eV either way. Silica's is 9.9 eV against a measured 8.9 (Afanas'ev and Stesmans, 2000), and MgO's barriers on GaN are 2.3 eV for holes and 0.1 for electrons, against a measured 1.2 and 2.8 (Supardan and colleagues, 2019)."], "quench_ps": 14.1, "partly_crystallised": false, "density_g_cm3": 4.134, "optical_permittivity_zz": 3.279, "gap_ev": {"r2scan": 3.662, "hse06": 4.589, "dielectric_dependent_pbe0": 5.819, "dielectric_dependent_pbe0_with_vibrations": 5.611}, "cations": {"Mg": {"anions_around": 4.604, "median_bond_angstrom": 2.013}, "Nd": {"anions_around": 7.0, "median_bond_angstrom": 2.453}}, "largest_force_left_ev_angstrom": 0.027, "structure_from_learned_potential": {"lattice_angstrom": [[11.744, 0.0, 0.0], [0.0, 11.744, 0.0], [0.0, 0.0, 11.744]], "sites_fractional": [["Mg", 0.0561, 0.3279, 0.8363], ["Nd", 0.9903, 0.0446, 0.6051], ["Mg", 0.7854, 0.6909, 0.3616], ["O", 0.6575, 0.3682, 0.9331], ["O", 0.1817, 0.3494, 0.936], ["O", 0.8614, 0.6303, 0.5246], ["Mg", 0.2901, 0.9839, 0.6961], ["O", 0.1094, 0.2286, 0.2265], ["O", 0.2366, 0.049, 0.3306], ["O", 0.3938, 0.8542, 0.6711], ["Mg", 0.7348, 0.8655, 0.1117], ["Mg", 0.3286, 0.4392, 0.4649], ["O", 0.3168, 0.5229, 0.6097], ["O", 0.517, 0.667, 0.5355], ["Mg", 0.9568, 0.8105, 0.2014], ["Mg", 0.8148, 0.3926, 0.9877], ["Mg", 0.4749, 0.7894, 0.1249], ["O", 0.1306, 0.9399, 0.7056], ["Nd", 0.53, 0.3181, 0.07], ["O", 0.7515, 0.0349, 0.1125], ["Mg", 0.6263, 0.0731, 0.8269], ["Mg", 0.2925, 0.2216, 0.9389], ["O", 0.471, 0.642, 0.7847], ["Mg", 0.7903, 0.1718, 0.1888], ["O", 0.114, 0.461, 0.4617], ["O", 0.2888, 0.0976, 0.8204], ["O", 0.425, 0.8823, 0.4194], ["O", 0.5746, 0.1869, 0.7144], ["Mg", 0.9658, 0.3087, 0.2062], ["O", 0.2504, 0.1144, 0.0595], ["O", 0.8045, 0.8225, 0.2569], ["Mg", 0.1596, 0.5395, 0.6144], ["O", 0.3187, 0.8706, 0.1645], ["Nd", 0.5113, 0.2513, 0.3722], ["O", 0.7146, 0.7001, 0.7308], ["Mg", 0.3116, 0.9641, 0.0146], ["O", 0.4958, 0.5255, 0.0364], ["O", 0.08, 0.445, 0.7173], ["O", 0.6107, 0.4657, 0.7142], ["O", 0.0493, 0.965, 0.1867], ["O", 0.6127, 0.9086, 0.7775], ["Mg", 0.4738, 0.9822, 0.541], ["Mg", 0.6156, 0.5688, 0.1748], ["O", 0.4981, 0.4317, 0.4916], ["Nd", 0.6357, 0.5881, 0.9002], ["Mg", 0.1215, 0.7783, 0.7737], ["Mg", 0.1396, 0.319, 0.3715], ["Mg", 0.7679, 0.7547, 0.5866], ["O", 0.8294, 0.1605, 0.5917], ["Mg", 0.5115, 0.5592, 0.3754], ["Mg", 0.4032, 0.9742, 0.2784], ["Mg", 0.5804, 0.0598, 0.1357], ["O", 0.9723, 0.7225, 0.8187], ["O", 0.886, 0.1554, 0.3203], ["Nd", 0.9046, 0.54, 0.7492], ["Nd", 0.1535, 0.6112, 0.255], ["O", 0.6891, 0.5559, 0.3518], ["O", 0.6304, 0.7727, 0.0163], ["Mg", 0.4032, 0.1848, 0.7309], ["O", 0.9762, 0.9588, 0.4239], ["O", 0.071, 0.7336, 0.0976], ["Mg", 0.0441, 0.3212, 0.603], ["Mg", 0.8936, 0.5226, 0.2067], ["O", 0.6906, 0.2974, 0.4519], ["O", 0.1426, 0.7044, 0.614], ["O", 0.8766, 0.8735, 0.6288], ["Mg", 0.0905, 0.1132, 0.0985], ["Mg", 0.044, 0.0846, 0.3296], ["O", 0.5644, 0.913, 0.2191], ["Mg", 0.5759, 0.3314, 0.7977], ["Mg", 0.7089, 0.394, 0.2796], ["O", 0.2586, 0.5702, 0.0834], ["O", 0.2315, 0.674, 0.8553], ["O", 0.5995, 0.0665, 0.4717], ["Nd", 0.7685, 0.9806, 0.3769], ["Mg", 0.1311, 0.0387, 0.8489], ["O", 0.8806, 0.251, 0.076], ["Mg", 0.0362, 0.9047, 0.0238], ["O", 0.8813, 0.8349, 0.0223], ["Mg", 0.1888, 0.9047, 0.2618], ["Mg", 0.2269, 0.7418, 0.015], ["O", 0.8454, 0.5627, 0.9371], ["Mg", 0.9474, 0.5008, 0.4419], ["Mg", 0.5535, 0.7645, 0.688], ["Nd", 0.6986, 0.4739, 0.5406], ["O", 0.8907, 0.3544, 0.8385], ["Mg", 0.5581, 0.8033, 0.3537], ["O", 0.7514, 0.479, 0.1339], ["Mg", 0.3888, 0.5054, 0.1795], ["Mg", 0.8616, 0.214, 0.7541], ["O", 0.7928, 0.0827, 0.8361], ["Mg", 0.1777, 0.4001, 0.0906], ["O", 0.043, 0.4564, 0.1676], ["Mg", 0.6672, 0.1727, 0.5758], ["O", 0.8942, 0.393, 0.5639], ["O", 0.4163, 0.3097, 0.8542], ["O", 0.4465, 0.1283, 0.2231], ["O", 0.5314, 0.4318, 0.2478], ["Mg", 0.2529, 0.1411, 0.4669], ["Nd", 0.8134, 0.8634, 0.8196], ["O", 0.9496, 0.645, 0.3107], ["Mg", 0.95, 0.6854, 0.9799], ["O", 0.0119, 0.0603, 0.9622], ["O", 0.3021, 0.2863, 0.3953], ["O", 0.6963, 0.8097, 0.4515], ["O", 0.6491, 0.24, 0.215], ["Mg", 0.4752, 0.5378, 0.6403], ["O", 0.5137, 0.6787, 0.2474], ["O", 0.3325, 0.5573, 0.3437], ["O", 0.3306, 0.3442, 0.13], ["Mg", 0.5463, 0.8903, 0.9293], ["O", 0.4009, 0.8241, 0.9643], ["O", 0.1669, 0.7763, 0.3672], ["Mg", 0.8565, 0.2656, 0.4489], ["Nd", 0.3256, 0.7302, 0.5037], ["Nd", 0.3239, 0.505, 0.8935], ["O", 0.0863, 0.1992, 0.4815], ["O", 0.0352, 0.1977, 0.731], ["Mg", 0.8548, 0.1043, 0.9877], ["Nd", 0.0111, 0.7754, 0.4922], ["Mg", 0.2886, 0.1898, 0.2096], ["Mg", 0.3637, 0.7634, 0.8156], ["O", 0.8802, 0.3949, 0.3248], ["O", 0.1752, 0.8901, 0.9342], ["O", 0.5397, 0.0536, 0.9718], ["O", 0.3564, 0.0956, 0.5888]]}, "structure_after_r2scan": {"lattice_angstrom": [[12.076, -0.09, -0.165], [-0.09, 11.413, -0.061], [-0.165, -0.061, 11.524]], "sites_fractional": [["Mg", 0.0529, 0.3288, 0.838], ["Nd", 0.9827, 0.0431, 0.5871], ["Mg", 0.7882, 0.6893, 0.3601], ["O", 0.6546, 0.3686, 0.9396], ["O", 0.1845, 0.3562, 0.9288], ["O", 0.8628, 0.6279, 0.5326], ["Mg", 0.2807, 0.9793, 0.693], ["O", 0.1029, 0.2295, 0.23], ["O", 0.2591, 0.0516, 0.3252], ["O", 0.39, 0.8537, 0.668], ["Mg", 0.7495, 0.8552, 0.0985], ["Mg", 0.3349, 0.4351, 0.4695], ["O", 0.3205, 0.5101, 0.6212], ["O", 0.5138, 0.6695, 0.5308], ["Mg", 0.9739, 0.8268, 0.2459], ["Mg", 0.8108, 0.3922, 0.9857], ["Mg", 0.4707, 0.7929, 0.1232], ["O", 0.1218, 0.9416, 0.6911], ["Nd", 0.522, 0.3168, 0.0714], ["O", 0.7551, 0.0286, 0.13], ["Mg", 0.6355, 0.0731, 0.8271], ["Mg", 0.2906, 0.2283, 0.9451], ["O", 0.4765, 0.6405, 0.7869], ["Mg", 0.7912, 0.1814, 0.1939], ["O", 0.1071, 0.454, 0.4682], ["O", 0.2874, 0.089, 0.829], ["O", 0.4178, 0.8791, 0.4184], ["O", 0.5727, 0.1806, 0.7136], ["Mg", 0.9711, 0.3177, 0.1987], ["O", 0.251, 0.1167, 0.0628], ["O", 0.8126, 0.8104, 0.245], ["Mg", 0.1681, 0.5357, 0.6271], ["O", 0.3148, 0.8638, 0.1565], ["Nd", 0.5144, 0.2531, 0.3702], ["O", 0.7156, 0.6952, 0.7251], ["Mg", 0.3057, 0.9704, 0.9967], ["O", 0.4926, 0.5277, 0.0313], ["O", 0.0716, 0.4476, 0.7185], ["O", 0.6141, 0.4643, 0.7163], ["O", 0.0569, 0.9727, 0.1887], ["O", 0.617, 0.9052, 0.7754], ["Mg", 0.4663, 0.9838, 0.5434], ["Mg", 0.6101, 0.5794, 0.1667], ["O", 0.4989, 0.4277, 0.4937], ["Nd", 0.6403, 0.5836, 0.8982], ["Mg", 0.1255, 0.7781, 0.7816], ["Mg", 0.143, 0.3151, 0.3752], ["Mg", 0.7693, 0.7572, 0.5821], ["O", 0.8243, 0.1526, 0.5938], ["Mg", 0.5133, 0.5575, 0.3796], ["Mg", 0.4073, 0.979, 0.2761], ["Mg", 0.5862, 0.0646, 0.1383], ["O", 0.9776, 0.717, 0.8129], ["O", 0.8757, 0.1428, 0.3325], ["Nd", 0.9037, 0.538, 0.7471], ["Nd", 0.1508, 0.6146, 0.2575], ["O", 0.6842, 0.5581, 0.3615], ["O", 0.6271, 0.7653, 0.021], ["Mg", 0.4061, 0.1749, 0.7423], ["O", 0.9753, 0.9355, 0.4066], ["O", 0.0616, 0.7388, 0.1068], ["Mg", 0.0411, 0.3221, 0.6003], ["Mg", 0.8967, 0.5326, 0.2025], ["O", 0.6882, 0.2983, 0.454], ["O", 0.1591, 0.7043, 0.6169], ["O", 0.8832, 0.8724, 0.6259], ["Mg", 0.0994, 0.1161, 0.0994], ["Mg", 0.0301, 0.0833, 0.3255], ["O", 0.5637, 0.9174, 0.2303], ["Mg", 0.5755, 0.328, 0.8001], ["Mg", 0.7076, 0.4024, 0.2762], ["O", 0.2573, 0.5784, 0.0901], ["O", 0.2387, 0.6713, 0.8579], ["O", 0.5862, 0.0689, 0.4624], ["Nd", 0.7466, 0.9757, 0.3487], ["Mg", 0.1199, 0.0476, 0.8372], ["O", 0.8767, 0.2525, 0.0766], ["Mg", 0.0354, 0.904, 0.0266], ["O", 0.8789, 0.8491, 0.9972], ["Mg", 0.1977, 0.9088, 0.2604], ["Mg", 0.2249, 0.7442, 0.021], ["O", 0.8389, 0.5667, 0.9338], ["Mg", 0.9462, 0.4983, 0.4426], ["Mg", 0.5555, 0.7615, 0.686], ["Nd", 0.7003, 0.4749, 0.5444], ["O", 0.8911, 0.3523, 0.8401], ["Mg", 0.5488, 0.7965, 0.3654], ["O", 0.7494, 0.4977, 0.1363], ["Mg", 0.39, 0.5184, 0.1831], ["Mg", 0.8657, 0.2054, 0.7568], ["O", 0.7961, 0.0747, 0.8406], ["Mg", 0.1799, 0.4136, 0.0848], ["O", 0.0426, 0.4651, 0.1592], ["Mg", 0.6655, 0.1668, 0.5751], ["O", 0.8896, 0.3904, 0.5646], ["O", 0.4195, 0.308, 0.8607], ["O", 0.4507, 0.1379, 0.2114], ["O", 0.5293, 0.4316, 0.2467], ["Mg", 0.2555, 0.1382, 0.4674], ["Nd", 0.8136, 0.8636, 0.809], ["O", 0.9569, 0.6434, 0.327], ["Mg", 0.9461, 0.6902, 0.9782], ["O", 0.0152, 0.0672, 0.9631], ["O", 0.3033, 0.2852, 0.3905], ["O", 0.6973, 0.8093, 0.4444], ["O", 0.6494, 0.2398, 0.2131], ["Mg", 0.4778, 0.5331, 0.6417], ["O", 0.5022, 0.6745, 0.2459], ["O", 0.3249, 0.5608, 0.3519], ["O", 0.3295, 0.3494, 0.119], ["Mg", 0.5516, 0.8909, 0.9286], ["O", 0.4054, 0.8377, 0.9577], ["O", 0.1621, 0.7811, 0.3696], ["Mg", 0.8457, 0.2635, 0.4499], ["Nd", 0.3219, 0.7282, 0.5011], ["Nd", 0.3348, 0.5057, 0.9001], ["O", 0.0904, 0.1878, 0.4789], ["O", 0.0335, 0.1902, 0.7305], ["Mg", 0.8602, 0.0928, 0.9964], ["Nd", 0.0164, 0.7666, 0.5094], ["Mg", 0.2946, 0.1944, 0.2135], ["Mg", 0.3672, 0.7604, 0.8124], ["O", 0.8773, 0.393, 0.3169], ["O", 0.1662, 0.8872, 0.9291], ["O", 0.5552, 0.0611, 0.9713], ["O", 0.3538, 0.0961, 0.5945]]}, "run_times": ["r²SCAN and HSE06 on the channel's crystal in our DFT code (4 atoms): 11 s on 16 vCPUs (Intel Xeon).", "melt, quench and vibrations of the glass with PET-MAD, 6 runs (126 atoms): 2,586 to 3,061 s each on 4 vCPUs (AMD EPYC).", "r²SCAN relaxation of the glass in our DFT code, 6 runs (126 atoms): 118 to 537 s each on 16 vCPUs (AMD EPYC, Intel Xeon).", "levels of the glass in our DFT code, once with HSE06 and twice with dielectric-dependent PBE0, 6 runs (126 atoms): 333 to 636 s each on 16 vCPUs (AMD EPYC, Intel Xeon).", "melt and quench of the insulator on the channel with PET-MAD, 10 runs (303 atoms): 688 to 2,067 s each on 16 vCPUs (AMD EPYC, Intel Xeon).", "r²SCAN relaxation of the stack in our DFT code, 10 runs (393 atoms): 474 to 1,076 s each on 16 vCPUs (AMD EPYC, Intel Xeon)."]}